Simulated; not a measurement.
{"property": "core-level binding energies and their shifts (XPS)", "surface": "hydroxylated bixbyite In₂O₃(111), with 3.4 bridging OH per nm²", "species": "The face's own top atoms, with nothing added.", "structure_from": "r²SCAN+rVV10 in our DFT code relaxed it.", "series": ["Core levels of hydroxylated crystalline oxides, changing the oxide", "Core levels of bixbyite In₂O₃(111), changing how the surface is ended"], "slab": "The slab was cut from the bulk crystal, with 3 trilayers, of which the lowest is held. Water was split on it, at places that were sought with the learned potential PET-MAD and ranked in r²SCAN+rVV10. Its back has the same ending, which is held too. Here its cell has 12 H, 78 O and 48 In in all, on 1.78 nm².", "definition": "A binding energy is the energy that takes one electron out of that atom's core shell, with the other electrons relaxed and the nuclei held, as in the main line of an X-ray photoelectron spectrum (XPS). It counts from the clean face's vacuum level, with the substrate's own lines held where they are on the clean face, as spectra are aligned in practice. A measured spectrum counts from the sample's Fermi level, and so lies several eV lower, so it's the distances between the lines here, the substrate's included, that compare with one. A shift is this line less the other, so that a positive one is a higher binding energy. Its initial-state part is the change in the depth of the shell's Kohn–Sham level without a hole, and its final-state part is the rest, which is negative where the hole is better screened. Satellites, multiplets and vibrations are left out.", "method": "Plane-wave PAW DFT in VASP 6.6.1, in r²SCAN, HSE06 and PBEsol, all on that one structure, with a cutoff of 450 eV, real-space projectors, Gaussian smearing of 0.05 eV, the Γ point, and the Coulomb kernel cut off across the vacuum. The PAW files are H, O and In_d. Each energy is the difference of two self-consistent total energies, with and without the hole (ΔSCF). The hole is spherical and has no spin, and the rest of the core is frozen. The runs have no spin. The electron leaves the slab. Our own classical correction turns the thin slab, with a hole in every cell, into a thick solid with one hole. It treats the hole as a charge in a layered dielectric (after Komsa and Pasquarello, Phys. Rev. Lett. 110, 095505, 2013), whose permittivity is the slab's own answer to a field in r²SCAN. With a hole the bands' fillings are held, with few or no empty bands, so VASP's warnings of too few bands and of their order are expected. The energy is minimised until a step gains under 3 meV, or for at most 16 steps (twice, if those still gain over 30), in PBEsol from the ground state's orbitals, and then in each other functional from the last one's. That aims at the state which grows out of the ground state, though where the hole pulls an empty level down, electrons can drift into it. Charges are Bader's, from critic2, and count the hole's own. They're only a rough guide to a shift, since a hole makes its atom's basin swell, and the border between two atoms of one element moves easily. A bond here is a distance within about 0.4 Å of the sum of two covalent radii.", "scale": "The calculation gives only differences, so each functional is made to match one measured line of each element, which no shift depends on: O 1s at 539.9 eV in H2O gas (as given by Ozaki et al., 2016); In 3d5/2 at 443.9 eV from the Fermi level in indium (as given by the X-Ray Data Booklet), with HSE06 made to match r²SCAN on InMe3 gas instead. ", "known_errors": "Our lab check was on OH, water and small molecules on oxides, half of them on TiO₂. r²SCAN missed 14 measured shifts between two lines of one element in one sample by 0.30 eV on average, or 11% of their mean size (HSE06 by 0.31 eV and PBEsol by 0.29 eV), and by 1.1 at most, and had the right sign in 14 of the 14 of 0.2 eV or more. It missed 4 distances between lines of unlike elements by 0.34 eV on average, or 0.16% (HSE06 by 0.26 eV and PBEsol by 0.53 eV), and by 0.5 at most. That met our own marks. The scale of In is set in a metallic crystal, and carries over to other materials less well. On such scales r²SCAN's binding energies of gases were off from measurements by -0.1 to +0.1 eV for Sn, -1.2 to -0.3 eV for Ti, -1.1 to -0.3 eV for Cr, +0.3 to +0.4 eV for Fe and +0.2 to +0.9 eV for Co (at most 0.3%), and no other element was tested. A distance between such a line and another element's has that error too, and shifts between like compounds should be surer. On the molecules by which we chose the PAW files, r²SCAN's shifts differed on average from those of all-electron PySCF, whose whole core relaxes, by 0.03 eV for O (2%; 8 molecules; 0.05 eV in the final-state part alone) and 0.04 eV for In (2%; 3 molecules; 0.08 eV in the final-state part alone). In tests on a few insulators and semiconductors, a line moved by 0.03 eV on average and 0.16 at most with the holes twice as far apart, at the same coverage (21 holes, in PBEsol); by 0.03 eV on average and 0.10 at most with a thicker slab (9 holes, in PBEsol); by 0.01 eV on average and 0.08 at most with a finer k-mesh (15 holes, in PBEsol); by 0.03 eV on average and 0.13 at most with a cutoff of 600 eV and exact projectors (9 holes, in r²SCAN). Between our thin slabs of one compound, the distance of the substrate's own lines from each other varies by up to about 0.4 eV (0.7 in SrTiO₃). A line also depends on its structure: bonds 0.02 Å shorter moved one molecule's Hf 4f by 0.22 eV.", "substrate": {"about": "Its own lines are of a hole on one atom near the clean slab's middle, which is only 4 Å under its outermost atoms, moved by their initial-state shifts to the mean of that element's atoms there.", "binding_energy_eV": {"In 3d5/2": {"r²SCAN": 448.24, "HSE06": 448.26, "PBEsol": 448.19}, "O 1s": {"r²SCAN": 533.87, "HSE06": 533.83, "PBEsol": 534.06}}, "standard_deviation_of_those_atoms'_levels_in_r²SCAN_eV": {"In": 0.26, "O": 0.22}, "electronic_permittivity_in_the_slab's_middle_in_r²SCAN": 4.3}, "lines": [{"line": "O 1s", "atom": "O1", "which_is": "O bonded to H and 2 In", "atoms_like_it_with_itself": 3, "bond_lengths_ang": {"H": [0.96], "In": [2.24, 2.29]}, "height_over_the_clean_face's_outermost_heavy_atom_ang": 0.0, "binding_energy_eV": {"r²SCAN": 535.39, "HSE06": 535.34, "PBEsol": 535.41}, "shifts": [{"from": "the substrate's own line", "eV": {"r²SCAN": 1.52, "HSE06": 1.52, "PBEsol": 1.35}, "initial-state_part_in_r²SCAN_eV": 0.35, "final-state_part_in_r²SCAN_eV": 1.17}], "in_r²SCAN": {"bader_charge_without_and_with_the_hole_e": [-1.31, -0.82], "correction_for_the_hole's_images_already_included_eV": 1.81}}, {"line": "In 3d5/2", "atom": "In2", "which_is": "In bonded to 6 O", "atoms_like_it_with_itself": 10, "bond_lengths_ang": {"O": [2.09, 2.15, 2.17, 2.24, 2.28, 2.31]}, "height_over_the_clean_face's_outermost_heavy_atom_ang": -1.2, "binding_energy_eV": {"r²SCAN": 448.66, "HSE06": 448.7, "PBEsol": 448.58}, "shifts": [{"from": "the substrate's own line", "eV": {"r²SCAN": 0.42, "HSE06": 0.44, "PBEsol": 0.39}, "initial-state_part_in_r²SCAN_eV": 0.24, "final-state_part_in_r²SCAN_eV": 0.18}], "in_r²SCAN": {"bader_charge_without_and_with_the_hole_e": [1.95, 2.38], "range_of_the_like_atoms'_initial-state_shifts_from_this_one_eV": [-0.1, 0.39], "correction_for_the_hole's_images_already_included_eV": 1.7}}, {"line": "O 1s", "atom": "O3", "which_is": "O bonded to H and 3 In", "atoms_like_it_with_itself": 3, "bond_lengths_ang": {"H": [0.96], "In": [2.28, 2.31, 2.43]}, "height_over_the_clean_face's_outermost_heavy_atom_ang": -0.3, "binding_energy_eV": {"r²SCAN": 536.43, "HSE06": 536.39, "PBEsol": 536.39}, "shifts": [{"from": "the substrate's own line", "eV": {"r²SCAN": 2.56, "HSE06": 2.57, "PBEsol": 2.33}, "initial-state_part_in_r²SCAN_eV": 1.47, "final-state_part_in_r²SCAN_eV": 1.09}], "in_r²SCAN": {"bader_charge_without_and_with_the_hole_e": [-1.32, -0.86], "correction_for_the_hole's_images_already_included_eV": 1.78}}, {"line": "O 1s", "atom": "O4", "which_is": "O bonded to 3 In", "atoms_like_it_with_itself": 9, "bond_lengths_ang": {"In": [2.13, 2.14, 2.21]}, "height_over_the_clean_face's_outermost_heavy_atom_ang": -0.8, "binding_energy_eV": {"r²SCAN": 533.67, "HSE06": 533.61, "PBEsol": 533.86}, "shifts": [{"from": "the substrate's own line", "eV": {"r²SCAN": -0.2, "HSE06": -0.21, "PBEsol": -0.19}, "initial-state_part_in_r²SCAN_eV": -0.15, "final-state_part_in_r²SCAN_eV": -0.05}], "in_r²SCAN": {"bader_charge_without_and_with_the_hole_e": [-1.25, -0.79], "range_of_the_like_atoms'_initial-state_shifts_from_this_one_eV": [0.0, 0.09], "correction_for_the_hole's_images_already_included_eV": 1.71}}, {"line": "In 3d5/2", "atom": "In5", "which_is": "In bonded to 5 O", "atoms_like_it_with_itself": 3, "bond_lengths_ang": {"O": [2.11, 2.13, 2.13, 2.14, 2.33]}, "height_over_the_clean_face's_outermost_heavy_atom_ang": -1.3, "binding_energy_eV": {"r²SCAN": 448.44, "HSE06": 448.47, "PBEsol": 448.39}, "shifts": [{"from": "the substrate's own line", "eV": {"r²SCAN": 0.2, "HSE06": 0.22, "PBEsol": 0.21}, "initial-state_part_in_r²SCAN_eV": 0.12, "final-state_part_in_r²SCAN_eV": 0.08}], "in_r²SCAN": {"bader_charge_without_and_with_the_hole_e": [1.88, 2.29], "correction_for_the_hole's_images_already_included_eV": 1.68}}, {"line": "O 1s", "atom": "O6", "which_is": "O bonded to 4 In", "atoms_like_it_with_itself": 3, "bond_lengths_ang": {"In": [2.07, 2.09, 2.17, 2.33]}, "height_over_the_clean_face's_outermost_heavy_atom_ang": -2.2, "binding_energy_eV": {"r²SCAN": 533.57, "HSE06": 533.52, "PBEsol": 533.79}, "shifts": [{"from": "the substrate's own line", "eV": {"r²SCAN": -0.3, "HSE06": -0.3, "PBEsol": -0.26}, "initial-state_part_in_r²SCAN_eV": -0.44, "final-state_part_in_r²SCAN_eV": 0.14}], "in_r²SCAN": {"bader_charge_without_and_with_the_hole_e": [-1.28, -0.81], "correction_for_the_hole's_images_already_included_eV": 1.65}}, {"line": "O 1s", "atom": "O7", "which_is": "O bonded to 4 In", "atoms_like_it_with_itself": 9, "bond_lengths_ang": {"In": [2.07, 2.2, 2.27, 2.37]}, "height_over_the_clean_face's_outermost_heavy_atom_ang": -1.9, "binding_energy_eV": {"r²SCAN": 534.0, "HSE06": 533.95, "PBEsol": 534.19}, "shifts": [{"from": "the substrate's own line", "eV": {"r²SCAN": 0.13, "HSE06": 0.13, "PBEsol": 0.14}, "initial-state_part_in_r²SCAN_eV": 0.2, "final-state_part_in_r²SCAN_eV": -0.07}], "in_r²SCAN": {"bader_charge_without_and_with_the_hole_e": [-1.27, -0.81], "range_of_the_like_atoms'_initial-state_shifts_from_this_one_eV": [-0.09, 0.08], "correction_for_the_hole's_images_already_included_eV": 1.65}}, {"line": "In 3d5/2", "atom": "In8", "which_is": "In bonded to 5 O", "atoms_like_it_with_itself": 3, "bond_lengths_ang": {"O": [2.07, 2.09, 2.19, 2.2, 2.22]}, "height_over_the_clean_face's_outermost_heavy_atom_ang": -1.7, "binding_energy_eV": {"r²SCAN": 448.78, "HSE06": 448.82, "PBEsol": 448.7}, "shifts": [{"from": "the substrate's own line", "eV": {"r²SCAN": 0.53, "HSE06": 0.56, "PBEsol": 0.51}, "initial-state_part_in_r²SCAN_eV": 0.49, "final-state_part_in_r²SCAN_eV": 0.04}], "in_r²SCAN": {"bader_charge_without_and_with_the_hole_e": [1.87, 2.28], "correction_for_the_hole's_images_already_included_eV": 1.65}}], "agreement_of_the_functionals": {"shifts_whose_sign_they_agree_on": 8, "shifts_whose_sign_they_disagree_on": 0, "their_mean_span": "0.07 eV, or 10% of the shifts' mean size"}, "structure": {"about": "In Å, with z along the outward normal. The atoms with lines are numbered, and the slab's nearest atoms follow.", "cell_ang": [[14.324, 0.0, 0.0], [-7.162, 12.405, 0.0], [0.0, 0.0, 21.0]], "atoms": ["O1 0.00 0.00 0.00", "In2 -1.46 1.17 -1.24", "O3 -4.75 3.34 -0.30", "O4 -10.32 6.40 -0.81", "In5 -12.14 7.44 -1.25", "O6 -8.24 5.12 -2.24", "O7 2.25 -0.50 -1.89", "In8 2.35 1.56 -1.75", "H -4.68 3.21 0.65", "H -0.14 -0.15 0.94", "In -8.61 5.48 -4.24", "O -1.19 -0.64 -2.24", "In -6.54 4.45 -1.24", "O 2.33 3.49 -0.93", "O -11.77 7.32 -3.33", "In -8.41 7.23 -1.25", "O -11.90 9.51 -0.81", "O -13.69 6.12 -0.66", "O 0.23 2.07 -2.21", "In -10.04 4.28 -1.37", "O -3.30 0.17 -0.66", "O 2.51 1.40 -3.93", "O 4.48 2.08 -1.89", "In 3.77 -2.09 -1.75", "In 0.44 -1.78 -1.38", "O -3.03 2.36 -2.39", "In -3.05 4.28 -1.49", "O -1.39 3.28 -0.30", "O -14.05 8.35 -2.24", "In 2.06 -0.73 -4.25", "In -4.85 1.29 -1.59", "O -8.28 3.78 0.00"]}, "run_times": ["the ground state of a slab in VASP, in PBEsol and then r²SCAN and then HSE06, with its answer to a field (138 atoms): 4,512 s on 16 vCPUs (AMD EPYC).", "a core hole of a slab in VASP, in PBEsol and then r²SCAN and then HSE06, 10 runs (138 atoms): 1,985 to 4,533 s each on 16 vCPUs (AMD EPYC, Intel Xeon)."]}